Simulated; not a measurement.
{"formula": "K2Ti(BO3)2", "space_group": "R-3m", "property": "elastic stiffness", "method": {"name": "r²SCAN, from the stresses under strains of about 1% with the atoms relaxed, at 0 K", "program": "dft", "known_error": "In our tests of r²SCAN on semiconductors and insulators without moments, the bulk modulus was typically 6% from the measured one (167 crystals), and the shear modulus 4%, mostly too high (57)."}, "notes": ["The constants are the independent ones, in Voigt's notation, with x along a and y in the plane of a and b.", "The first three moduli are a polycrystal's, as Hill's means of Reuss's and Voigt's bounds, and they give the sound speeds and the Debye temperature. The hydrostatic bulk modulus is a single crystal's, in the limit of zero pressure. The minimum conductivity is Cahill's estimate of what vibrations alone would carry in the same solid fully disordered, at high temperature, and isn't the crystal's.", "An elastically stable crystal can still have unstable vibrations.", "The remaining notes are on the crystal's structure and ground state.", "The gap in r²SCAN is typically 20 to 30% too narrow, by our tests."], "caution": "Some of these results are doubtful; see the notes after them.", "structure": {"cell": {"a": 5.136, "c": 17.066}, "sites": [["K", "6c", 0, 0, 0.2096], ["Ti", "3a", 0, 0, 0], ["B", "6c", 0, 0, 0.399], ["O", "18h", 0.1547, 0.8453, 0.5992]], "relaxed_in": "r²SCAN", "starting_structure": "a calculated one, made by putting other elements into a structure from the Materials Project or the Crystallography Open Database and relaxing it with the learned potential PET-OMat"}, "values": {"bulk_modulus_GPa": 90.0, "shear_modulus_GPa": 43.4, "young_modulus_GPa": 112, "poisson_ratio": 0.29, "elastically_stable": true, "elastic_constants_GPa": {"C11": 300, "C12": 87.7, "C13": 35.3, "C33": 78.7, "C44": 13.1, "C14": 0.2}, "density_g_per_cm3": 3.11, "hydrostatic_bulk_modulus_GPa": 69.4, "bulk_modulus_bounds_GPa": [69.4, 111], "shear_modulus_bounds_GPa": [25.6, 61.2], "universal_anisotropy_index": 7.5, "bulk_over_shear_modulus": 2.07, "young_moduli_along_x_y_z_GPa": [266, 266, 72.3], "linear_compressibilities_along_x_y_z_per_TPa": [1.55, 1.55, 11.3], "longitudinal_sound_speed_km_per_s": 6.89, "transverse_sound_speed_km_per_s": 3.73, "mean_sound_speed_km_per_s": 4.17, "debye_temperature_K": 545, "minimum_lattice_thermal_conductivity_W_per_m_K": 1.5}, "ground_state": {"method": "r²SCAN", "program": "dft", "energy_above_hull_meV_per_atom": 3, "magnetic_order": "none"}, "notes_on_the_results": {"notes": ["The crystal is so anisotropic that its polycrystal's moduli are only a rough guide."]}, "run_times": {"this_property": ["r²SCAN relaxation in a fixed cell for the elastic constants, 4 runs (11 atoms, 196 k-points, 6 steps): 5 to 12 s each on 16 vCPUs, summing to 32 s.", "r²SCAN relaxation in a fixed cell for the elastic constants (11 atoms, 196 k-points, 2 steps): 15 s on 4 vCPUs (Intel Xeon).", "Together these used 9.5 vCPU-minutes."]}}